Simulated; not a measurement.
{"material": "amorphous Si₇₈P₂₂ oxide", "nominal_atomic_percent": {"O": 67.85, "P": 7.07, "Si": 25.08}, "how_its_cells_were_made": "The learned potential PET-MAD-S 1.6 cooled 6 melts of about 100 atoms (starting temperature 4400 to 4500 K) at 96 to 99 K/ps, with its pressure corrected to DFT's, to 45% of their starting temperature, and then to 300 K in a few ps. VASP, in r²SCAN+rVV10 without spin, then relaxed each glass's atoms and volume at 0 K. Springs kept the hot anions from pairing. So fast a quench leaves more disorder than a real glass has, and the composition may really crystallise or unmix.", "cell": "Number 1 of 6. One cell's values scatter about the glass's.", "atoms_in_the_cell": {"O": 70, "P": 8, "Si": 25}, "structure": {"method": "A learned potential's quench, last relaxed in r²SCAN+rVV10 by our DFT code.", "cubic_cell_side_angstrom": 11.342, "positions_angstrom": {"O": [[6.74, 10.27, 0.33], [0.11, 6.69, 7.62], [2.44, 10.14, 2.53], [10.77, 9.84, 5.99], [8.88, 7.07, 8.45], [8.05, 6.5, 3.33], [4.63, 5.07, 7.85], [8.82, 4.25, 1.7], [4.62, 5.75, 11.14], [0.47, 5.17, 5.18], [7.92, 1.96, 0.75], [2.77, 9.37, 6.7], [5.11, 4.98, 2.28], [4.26, 7.17, 6.24], [5.9, 10.66, 9.23], [9.96, 0.17, 7.7], [2.18, 5.27, 7.1], [2.68, 4.67, 9.59], [7.22, 9.94, 4.87], [10.76, 6.87, 10.24], [4.67, 8.97, 10.75], [9.35, 4.57, 4.23], [1.57, 6.42, 2.87], [7.83, 3.73, 8.27], [7.65, 8.86, 2.29], [2.64, 9.65, 9.2], [10.15, 0.38, 10.22], [7.66, 9.2, 7.3], [3.18, 2.89, 7.68], [1.03, 10.88, 7.71], [10.43, 6.8, 3.75], [9.25, 7.11, 1.02], [3.39, 0.21, 7.72], [6.65, 4.23, 0.24], [0.99, 1.05, 2.63], [5.3, 9.54, 6.49], [8.83, 6.51, 5.76], [3.93, 7.44, 8.77], [10.17, 4.81, 8.66], [0.48, 7.74, 1.15], [2.93, 1.53, 9.88], [11.11, 3.47, 2.62], [3.05, 0.78, 1.0], [7.23, 0.13, 2.53], [5.11, 9.79, 2.32], [3.34, 7.81, 1.89], [9.65, 0.12, 1.42], [0.74, 10.88, 0.53], [6.38, 6.96, 7.78], [9.03, 3.78, 10.54], [5.36, 1.7, 8.56], [2.32, 3.28, 3.0], [10.65, 9.23, 8.57], [9.0, 2.04, 3.15], [7.97, 0.91, 9.09], [3.8, 8.88, 4.32], [10.07, 9.29, 11.28], [3.74, 3.35, 0.22], [6.77, 3.82, 3.83], [9.97, 2.38, 8.75], [4.72, 2.52, 2.89], [6.67, 6.76, 1.12], [1.34, 7.35, 5.39], [4.2, 4.08, 4.44], [7.15, 8.46, 9.78], [2.37, 7.66, 10.97], [2.18, 5.47, 0.74], [3.16, 1.67, 4.84], [1.31, 2.62, 0.58], [6.77, 0.12, 6.88]], "P": [[9.15, 6.13, 4.39], [3.45, 2.73, 3.9], [9.1, 3.77, 8.99], [9.51, 0.91, 8.95], [2.45, 10.33, 7.85], [5.41, 3.91, 3.37], [10.88, 10.1, 7.41], [6.79, 10.0, 6.25]], "Si": [[3.74, 1.63, 8.49], [5.8, 5.46, 0.84], [4.04, 8.71, 5.85], [3.69, 9.13, 2.72], [6.12, 9.55, 10.39], [8.07, 3.54, 0.48], [6.65, 10.08, 1.95], [4.83, 6.65, 7.68], [10.33, 6.49, 8.74], [1.98, 7.03, 1.29], [9.53, 3.56, 2.99], [6.49, 0.55, 8.42], [7.96, 7.33, 1.93], [3.25, 4.86, 11.09], [1.8, 11.33, 1.7], [0.67, 6.47, 4.14], [8.44, 1.04, 2.01], [3.39, 8.34, 10.0], [7.55, 7.91, 8.31], [2.78, 2.07, 0.06], [10.5, 10.79, 0.24], [1.01, 6.11, 6.43], [10.52, 7.75, 0.23], [1.03, 2.61, 2.2], [3.15, 4.46, 8.06]]}}, "density": {"method": "The volume that VASP's r²SCAN+rVV10 gave after the learned potential's quench.", "known_error": "It was 4% from the measured density (root mean square) in 45 oxide glasses and dense films.", "g_per_cm3": 2.36}, "thermal_conductivity": {"method": "Calculated by the harmonic theory of Allen and Feldman, in r²SCAN+rVV10 without spin, by our plane-wave PAW DFT code. That relaxed the cell's atoms again at its volume, to 0.003 eV/Å, and found its force constants by perturbation theory, at 500 eV and Γ. They were interpolated to 4×4×4 wavevectors, with the long-ranged forces of the Born charges. A mode's diffusivity sums its couplings to the others by the heat flux, and we gave that sum's delta function a Gaussian's standard deviation of 1.5 meV, which is four spacings of the lower half of the modes. The modes have Bose–Einstein statistics, and the structure is frozen at every temperature. Anharmonicity, the long free paths of sound waves, any electrons' heat and a film's interfaces are left out.", "known_error": "It usually reads low, and it failed its check on films. For about 55 bulk oxide glasses at room temperature, it gave a median 0.8 of the measured value, and 0.65 to 1.1 for eight in ten. About a quarter of those were measured as diffusivities, which we multiplied by our own heat capacities. For 19 oxide and nitride films the median was 0.8 too, but that range was 0.5 to 1.6, and it predicted the changes between one laboratory's films no better than assuming none. In–Zn and In–Ga–Zn oxides read 0.45 to 0.75, and no oxide of Hf or Zr could be checked. Other temperatures are nearly unchecked, and the cold values can be much lower still, as Si₃N₄'s was at 100 K.", "at_300_k_w_per_m_k": 0.792, "along_x_y_and_z_at_300_k_w_per_m_k": [0.903, 0.8, 0.671], "by_temperature_w_per_m_k": {"100 K": 0.387, "150 K": 0.541, "200 K": 0.65, "250 K": 0.73, "300 K": 0.792, "400 K": 0.877, "500 K": 0.931, "600 K": 0.967}}, "dielectric_response": {"method": "Perturbation theory in r²SCAN+rVV10 by our DFT code, on a shifted 2×2×2 mesh, with the ions' part from the harmonic modes at Γ. One soft mode can dominate that part in a cell.", "known_error": "These weren't themselves checked against measurements. In 356 oxide cells both constants were a median 2% above those of a method in VASP, whose static constant erred by about 25% against measured oxides. That one was 1.6 to 1.8 times too high for five of nine films with much La or Zr, and only 0.4 to 0.6 of the four highest measured constants, those of Nb₂O₅, SrTa₂O₆, LaLuO₃ and a bismuth borate.", "electronic_dielectric_constant": 2.23, "static_dielectric_constant": 4.16, "mean_born_charges_e": {"O": -1.55, "P": 3.33, "Si": 3.29}}, "run_times": ["r²SCAN+rVV10 relaxation, perturbation theory with a field and Allen–Feldman sums in our DFT code (103 atoms): 505 s on 16 vCPUs (AMD EPYC)."]}